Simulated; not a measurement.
{"formula": "Ba3In2Ga2", "space_group": "C2/m", "property": "electric field gradients and quadrupole couplings", "method": {"name": "r²SCAN", "program": "dft", "known_error": "In our tests on 74 crystals, 83 quadrupole couplings of various elements lay typically 10% from the measured ones, and within 25% four times in five, though small ones can be far off."}, "notes": ["The gradients are for atoms at rest. Vzz is the tensor's principal value of largest size. A coupling is the size of eQVzz/h, for the isotope's tabulated quadrupole moment Q (Stone, IAEA, INDC(NDS)-0833, 2021). A site's number counts its element's sites in the structure's order.", "Spin–orbit coupling is left out, which can move the gradients at and beside In. In our tests it moved some heavy elements' by next to nothing, and Bi's in Bi₂Se₃ by over half."], "caution": "Some of these results are doubtful; see the notes after them.", "values": {"sites": {"Ba1": {"Vzz_1e21_V_per_m2": -7.19, "asymmetry": 0.1, "isotope": "137Ba", "quadrupole_coupling_size_MHz": 41.0, "highest_NQR_line_MHz": 20.5}, "Ba2": {"Vzz_1e21_V_per_m2": -6.21, "asymmetry": 0.33, "isotope": "137Ba", "quadrupole_coupling_size_MHz": 35.4, "highest_NQR_line_MHz": 18.0}, "In": {"Vzz_1e21_V_per_m2": -11.6, "asymmetry": 1.0, "isotope": "115In", "quadrupole_coupling_size_MHz": 217, "highest_NQR_line_MHz": 33.1}, "Ga": {"Vzz_1e21_V_per_m2": 3.61, "asymmetry": 0.47, "Vzz_axis": "at 78° to its shortest bond (to Ga)", "isotope": "69Ga", "quadrupole_coupling_size_MHz": 14.9, "highest_NQR_line_MHz": 7.73}}}, "structure": {"cell": {"a": 13.148, "b": 4.461, "c": 9.397, "beta": 116.37}, "sites": [["Ba", "2a", 0, 0, 0], ["Ba", "4i", 0.1956, 0, 0.6492], ["In", "4i", 0.4873, 0, 0.6693], ["Ga", "4i", 0.297, 0, 0.0622]], "relaxed_in": "r²SCAN", "starting_structure": "a calculated one from the Alexandria database"}, "ground_state": {"method": "r²SCAN", "program": "dft", "energy_above_hull_meV_per_atom": 36, "magnetic_order": "none"}, "notes_on_the_results": {"notes": ["By Löwdin's projections, Ga's p orbital along the axis of Vzz holds 0.76 electrons, and the two across it 0.75 each on average. These counts move charge from anions to cations, so they compare only between sites with like neighbours, and to about 0.03 electron. In our tests an imbalance of under 0.2 electron followed the gradient poorly.", "At Ba1, Ba2 and In, a coarser mesh of k-points may change the gradient by up to a quarter, or by 0.04 × 10²¹ V/m² where it is small.", "Where the asymmetry is near 1, Vzz's sign and axis say little."]}, "run_times": {"this_property": ["r²SCAN single point with electric field gradients, 2 runs (7 atoms): 20 s (800 k-points) and 27 s (1,701 k-points) on 16 vCPUs (AMD EPYC).", "r²SCAN single point (7 atoms, 432 k-points): 14 s on 16 vCPUs (AMD EPYC).", "Together these used 16 vCPU-minutes."]}}